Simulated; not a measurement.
{"material": "amorphous In₃₁Sn₃₁Si₂₈Mg₁₀ oxide", "family": "amorphous oxide semiconductors", "design": {"base": "In", "second": "Si", "second_percent": 28, "third": "Mg", "third_percent": 10, "fourth": "Sn", "fourth_percent": 31}, "nominal_atomic_percent": {"In": 11.29, "Mg": 3.64, "O": 63.57, "Si": 10.2, "Sn": 11.29}, "method": "One cell of this glass, which learned potentials quenched from the melt and DFT then relaxed. One cell's values scatter about the glass's. Springs kept the hot anions from pairing. So fast a quench leaves more disorder than a real glass has, and the composition may really crystallise or unmix. VASP then calculated the cells in r²SCAN+rVV10 at one k-point, without spin. A cell counts as relaxed if no force is over 0.15 eV/Å. A learned potential proposes how the ions follow a strain or a field, and directions in which it slides are pinned. That can leave one cell's modulus a fifth too high. The moduli are Voigt's averages, an upper bound. Neighbours are counted within 1.32 times the cation's usual distance to its three nearest anions, and their means are over the cations. The mean bond length averages each kind of bond's median. The formation energy is from the elements' crystals and molecules, whose runs had their own cutoff and k-meshes, with no correction. The electrons' responses are plain r²SCAN's. The spectrum is of independent electrons on a finer mesh, with the empty bands raised by HSE06's shift. Tauc's line is fitted where α is 30,000 to 200,000 per cm, and no gap is given where it ends well below the cells' lowest transitions. The index is at 633 nm, from ε∞ in a finite field, with that spectrum's dispersion.", "check_against_measurements": {"summary": "Against measurements on dense films and bulk glasses of oxides and oxynitrides, this method's mean error, and its root-mean-square error in a change, were: density 1% low and 5% (45 cases); Young's modulus 18% low and 21% (29 cases); index 1% high and 3% (34 cases); dielectric constant κ 3% low and 37% (76 cases); Tauc gap 13% low and 23% (31 cases, and 1 with no value). Over amorphous materials of all sorts, they were 1% high and 2% for 50 bond lengths, and 1% high and 13% for 53 coordination numbers. No formation energy or thermal conductivity was compared.", "properties": {"density": {"bar": "met", "least_change_taken_as_resolved": "12%"}, "Young's modulus": {"bar": "missed, with an error in a change of 21% (23% among films), against a bar of 11% and 64% for predicting no change", "least_change_taken_as_resolved": "26%"}, "refractive index": {"bar": "missed, with an error in a change of 4.1% among films, against a bar of 3.5% and 19% for predicting no change", "least_change_taken_as_resolved": "7%"}, "dielectric constant κ": {"bar": "missed, with an error in a change of 37% (45% among films), against a bar of 15% and 90% for predicting no change", "least_change_taken_as_resolved": "57%"}, "mean bond length": {"bar": "missed, with an error in a change of 2.7% among films, against a bar of 2% and 22% for predicting no change", "least_change_taken_as_resolved": "4%"}, "mean coordination number": {"bar": "missed, with an error in a change of 13% (15% among films), against a bar of 10% and 69% for predicting no change", "least_change_taken_as_resolved": "17%"}}}, "atoms_in_the_cell": {"In": 10, "Mg": 4, "O": 61, "Si": 10, "Sn": 11}, "density_g_per_cm3": 5.123, "youngs_modulus_gpa": 80.137, "mean_coordination": 5.029, "mean_bond_length_angstrom": 1.982, "formation_energy_ev_per_atom": -2.216, "static_dielectric_constant": 12.913, "refractive_index": 1.856, "bulk_modulus_gpa": 86.386, "shear_modulus_gpa": 29.782, "electronic_dielectric_constant": 3.336, "hse06_gap_between_levels_at_gamma_ev": 3.087, "failures": [], "structure_from_the_learned_potential": {"cubic_cell_side_angstrom": 10.729, "positions_angstrom": {"In": [[0.211, 7.854, 8.389], [2.272, 7.596, 5.51], [5.155, 3.544, 6.301], [10.169, 0.465, 9.016], [2.711, 2.593, 1.848], [1.868, 5.591, 0.192], [3.303, 5.153, 3.686], [7.111, 10.19, 3.309], [8.187, 9.488, 7.063], [3.032, 2.136, 9.188]], "Mg": [[1.084, 8.086, 2.864], [4.51, 8.131, 3.443], [7.247, 2.241, 1.597], [5.971, 4.311, 0.353]], "O": [[9.362, 2.377, 8.162], [7.002, 8.465, 10.254], [7.299, 5.847, 0.651], [0.756, 9.782, 1.804], [6.039, 0.206, 10.226], [3.108, 0.307, 5.435], [3.459, 2.796, 3.792], [10.263, 1.45, 0.193], [2.996, 5.356, 9.146], [1.755, 7.013, 7.431], [9.807, 4.192, 0.746], [4.75, 9.382, 7.19], [4.903, 6.759, 7.959], [9.357, 6.099, 5.796], [8.452, 5.172, 8.885], [0.182, 6.258, 9.808], [1.087, 1.708, 8.376], [4.393, 7.48, 5.463], [0.359, 9.438, 9.659], [5.366, 6.35, 2.683], [0.561, 2.49, 2.189], [6.224, 3.853, 2.262], [2.178, 5.414, 5.383], [8.228, 10.488, 0.908], [8.959, 7.759, 7.983], [9.769, 6.951, 3.365], [5.241, 9.863, 4.138], [2.729, 7.245, 3.478], [10.171, 10.213, 7.03], [0.364, 2.112, 5.982], [2.732, 4.684, 1.801], [5.5, 4.372, 9.109], [0.377, 4.254, 7.629], [4.096, 2.246, 0.254], [1.444, 3.348, 10.579], [7.689, 5.427, 3.857], [1.889, 7.518, 0.972], [5.214, 4.798, 4.613], [8.222, 10.407, 8.952], [0.105, 0.681, 3.967], [0.915, 8.884, 4.711], [5.806, 1.927, 5.069], [6.816, 7.822, 6.581], [7.576, 0.025, 5.536], [4.006, 0.992, 7.846], [6.716, 1.965, 7.37], [3.071, 10.571, 10.251], [7.306, 2.936, 10.506], [10.2, 4.412, 3.924], [8.719, 1.66, 2.769], [6.948, 4.526, 6.924], [3.218, 0.506, 2.29], [5.916, 0.95, 2.324], [2.091, 9.738, 7.174], [9.44, 7.66, 0.976], [9.159, 9.478, 3.137], [4.772, 8.914, 1.487], [8.393, 2.574, 5.373], [7.259, 8.079, 2.564], [3.393, 3.508, 7.332], [4.757, 6.266, 10.671]], "Si": [[4.609, 5.714, 9.167], [9.242, 5.651, 4.257], [0.103, 2.689, 7.497], [5.177, 7.88, 6.786], [8.881, 8.003, 2.441], [7.228, 1.595, 5.851], [0.086, 2.947, 0.672], [3.539, 10.488, 6.99], [7.37, 10.044, 10.31], [6.204, 5.065, 3.319]], "Sn": [[9.986, 0.301, 1.994], [7.998, 6.192, 7.189], [1.826, 9.295, 0.231], [7.516, 3.331, 8.622], [4.617, 0.195, 0.827], [6.056, 7.439, 0.958], [0.899, 10.631, 5.661], [2.118, 5.035, 7.296], [10.003, 2.488, 4.189], [9.139, 5.907, 10.672], [4.36, 0.968, 3.93]]}}, "structure_relaxed_by_dft": {"cubic_cell_side_angstrom": 10.727, "positions_angstrom": {"In": [[0.22, 7.879, 8.378], [2.273, 7.593, 5.506], [5.144, 3.531, 6.296], [10.168, 0.472, 9.024], [2.715, 2.601, 1.85], [1.846, 5.583, 0.195], [3.315, 5.167, 3.679], [7.104, 10.189, 3.336], [8.186, 9.482, 7.063], [3.039, 2.139, 9.184]], "Mg": [[1.086, 8.089, 2.86], [4.512, 8.132, 3.44], [7.242, 2.241, 1.602], [5.964, 4.308, 0.355]], "O": [[9.361, 2.385, 8.169], [6.997, 8.453, 10.243], [7.294, 5.847, 0.648], [0.765, 9.785, 1.801], [6.041, 0.202, 10.224], [3.096, 0.303, 5.438], [3.467, 2.799, 3.8], [10.265, 1.448, 0.212], [2.983, 5.352, 9.148], [1.763, 7.017, 7.431], [9.825, 4.212, 0.747], [4.736, 9.369, 7.197], [4.899, 6.75, 7.957], [9.359, 6.09, 5.799], [8.444, 5.171, 8.884], [0.184, 6.274, 9.799], [1.088, 1.713, 8.379], [4.391, 7.469, 5.457], [0.358, 9.446, 9.671], [5.362, 6.344, 2.679], [0.569, 2.51, 2.205], [6.227, 3.846, 2.263], [2.183, 5.405, 5.378], [8.236, 10.471, 0.903], [8.962, 7.753, 7.981], [9.758, 6.957, 3.368], [5.227, 9.857, 4.152], [2.731, 7.25, 3.473], [10.164, 10.218, 7.027], [0.374, 2.121, 5.975], [2.731, 4.691, 1.797], [5.488, 4.355, 9.106], [0.367, 4.263, 7.627], [4.109, 2.248, 0.26], [1.456, 3.335, 10.582], [7.686, 5.439, 3.853], [1.906, 7.515, 0.969], [5.218, 4.793, 4.618], [8.226, 10.401, 8.947], [0.105, 0.675, 3.959], [0.911, 8.884, 4.719], [5.808, 1.917, 5.07], [6.812, 7.813, 6.576], [7.581, 0.016, 5.524], [4.021, 1.003, 7.834], [6.729, 1.951, 7.37], [3.071, 10.577, 10.244], [7.304, 2.937, 10.509], [10.197, 4.416, 3.909], [8.719, 1.666, 2.764], [6.941, 4.524, 6.919], [3.216, 0.51, 2.289], [5.92, 0.938, 2.331], [2.079, 9.749, 7.194], [9.435, 7.655, 0.976], [9.154, 9.475, 3.136], [4.76, 8.915, 1.48], [8.409, 2.566, 5.366], [7.243, 8.089, 2.558], [3.386, 3.509, 7.335], [4.753, 6.259, 10.667]], "Si": [[4.597, 5.702, 9.163], [9.239, 5.654, 4.255], [0.103, 2.694, 7.493], [5.174, 7.871, 6.785], [8.867, 8.002, 2.436], [7.236, 1.59, 5.847], [0.09, 2.95, 0.681], [3.534, 10.485, 6.998], [7.374, 10.033, 10.304], [6.203, 5.06, 3.322]], "Sn": [[9.977, 0.292, 1.995], [7.996, 6.185, 7.187], [1.836, 9.291, 0.231], [7.513, 3.328, 8.619], [4.62, 0.2, 0.827], [6.045, 7.436, 0.951], [0.895, 10.637, 5.663], [2.109, 5.038, 7.293], [10.018, 2.49, 4.174], [9.135, 5.915, 10.661], [4.352, 0.969, 3.936]]}}, "run_times": ["melt and quench on the learned potential PET-MAD-S 1.6 (with VASP's single points, to correct its pressure), 6 runs (96 to 104 atoms): 3,908 to 8,486 s each on 16 vCPUs (AMD EPYC).", "r²SCAN+rVV10 relaxation in VASP, 6 runs (96 to 104 atoms): 456 to 3,517 s each on 16 vCPUs (AMD EPYC, Intel Xeon).", "r²SCAN response to a field in VASP, 4 runs (96 to 104 atoms): 1,126 to 2,889 s each on 16 vCPUs (AMD EPYC, Intel Xeon).", "r²SCAN+rVV10 force constants in VASP, 4 runs (96 to 104 atoms): 705 to 1,386 s each on 16 vCPUs (AMD EPYC).", "r²SCAN+rVV10 elastic constants in VASP, 6 runs (96 to 104 atoms): 1,229 to 2,309 s each on 16 vCPUs (AMD EPYC).", "HSE06 levels in VASP, 4 runs (96 to 104 atoms): 170 to 356 s each on 16 vCPUs (AMD EPYC, Intel Xeon).", "r²SCAN optical spectrum in VASP, 4 runs (96 to 104 atoms): 811 to 1,772 s each on 16 vCPUs (AMD EPYC, Intel Xeon)."]}